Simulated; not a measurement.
{"material": "amorphous Nb₀.₉B₀.₁O₂.₄ on 4H-SiC", "family": "amorphous insulators on GaN and silicon carbide", "design": {"channel": "4H-SiC", "host": "Nb", "guest": "B", "share": 0.1, "nitrogen": 0}, "what": "one cell of amorphous Nb₀.₉B₀.₁O₂.₄", "formula": "Nb27B3O72", "method": "Quenched from the melt with the learned potential PET-MAD, which also gave the vibrations, and relaxed with its cell in r²SCAN (our DFT code). The gap with vibrations is from one snapshot, so its difference from the gap at rest is noisy. A gap is at Γ. It passes over one filled level for every 20 anions, and up to as many empty ones that are spread over fewer than ten atoms. Our DFT code is version 0.2.0, and VASP is version 6.6.1, in our patched build r10. PET-MAD gives forces in two ways, as the gradient of its energy and by a quicker direct prediction, which needn't agree with it. This cell was quenched with the gradient, and the glasses in the method's own check against measurements with the direct forces. The optical permittivity is from r²SCAN in VASP.", "check_against_measurements": {"summary": "Barriers for holes were compared with 18 photoemission values from three groups, mostly of simple oxides on GaN. A change of insulator within one group's values was 0.63 eV off, against 1.03 eV for predicting no change, but among the metal oxides alone it was hardly better than predicting no change. Barriers for electrons failed the same check (1.6 eV off, no better than no change), and oxynitrides, the interface's own dipole and the other properties are unchecked.", "properties": {"barrier for holes": {"bar": "missed, with an error in a change of 0.63 eV, where 0.5 was allowed and predicting no change gives 1.03", "least_change_taken_as_resolved": "0.65 eV"}}, "failed": {"barrier for electrons": "an error in a change of 1.63 eV, against a bar of 0.50 and 1.60 for predicting no change"}}, "known_limit": "Against 12 measured cases on GaN and SiC, ten of this method's conduction edges were within about 0.8 eV, as often high as low. MgO's was about 3 eV too low, and that of an oxide of Al and Ti 1.5 eV too high. So a change in the barrier for electrons between insulators was no better than predicting none.", "caveats": ["By our own rule, a cell is partly crystallised if its cations' strongest Bragg peak is over half a perfect crystal's. Glassy ones have 0.15 to 0.4 of it, and some lie between.", "The hybrid's gaps of these glasses can miss those of real films by about 2 eV either way. Silica's is 9.9 eV against a measured 8.9 (Afanas'ev and Stesmans, 2000), and MgO's barriers on GaN are 2.3 eV for holes and 0.1 for electrons, against a measured 1.2 and 2.8 (Supardan and colleagues, 2019)."], "quench_ps": 14.4, "partly_crystallised": false, "density_g_cm3": 3.606, "optical_permittivity_zz": 4.046, "gap_ev": {"r2scan": 3.386, "hse06": 4.396, "dielectric_dependent_pbe0": 5.132, "dielectric_dependent_pbe0_with_vibrations": 4.834}, "cations": {"B": {"anions_around": 3.0, "median_bond_angstrom": 1.373}, "Nb": {"anions_around": 5.296, "median_bond_angstrom": 1.933}}, "largest_force_left_ev_angstrom": 0.056, "structure_from_learned_potential": {"lattice_angstrom": [[12.024, 0.0, 0.0], [0.0, 12.024, 0.0], [0.0, 0.0, 12.024]], "sites_fractional": [["O", 0.7428, 0.4403, 0.0922], ["Nb", 0.9217, 0.4151, 0.7463], ["Nb", 0.499, 0.5418, 0.2168], ["Nb", 0.5742, 0.6765, 0.9624], ["O", 0.9695, 0.276, 0.721], ["O", 0.7701, 0.8513, 0.6058], ["O", 0.8924, 0.7027, 0.5007], ["Nb", 0.9551, 0.1062, 0.693], ["Nb", 0.9681, 0.7838, 0.3738], ["O", 0.3505, 0.5712, 0.1741], ["O", 0.6441, 0.2921, 0.9215], ["O", 0.5587, 0.1877, 0.1193], ["Nb", 0.6868, 0.0815, 0.1694], ["Nb", 0.2148, 0.6426, 0.2304], ["O", 0.4479, 0.5107, 0.3665], ["O", 0.3373, 0.1287, 0.6366], ["O", 0.1018, 0.1051, 0.6418], ["O", 0.489, 0.175, 0.483], ["Nb", 0.2251, 0.7305, 0.6938], ["O", 0.4065, 0.163, 0.9714], ["Nb", 0.8908, 0.6826, 0.925], ["B", 0.6674, 0.8239, 0.5724], ["O", 0.3784, 0.3953, 0.5438], ["O", 0.0624, 0.4788, 0.7914], ["O", 0.9887, 0.8868, 0.241], ["O", 0.6344, 0.5928, 0.3036], ["O", 0.1358, 0.07, 0.4329], ["O", 0.7807, 0.5149, 0.4665], ["O", 0.9447, 0.9473, 0.6964], ["Nb", 0.4928, 0.8555, 0.7457], ["O", 0.9724, 0.3248, 0.0142], ["O", 0.1258, 0.5188, 0.2123], ["Nb", 0.4755, 0.0467, 0.3822], ["O", 0.8005, 0.9739, 0.1457], ["O", 0.2196, 0.8193, 0.8433], ["O", 0.0747, 0.7409, 0.6536], ["O", 0.3357, 0.9566, 0.0402], ["Nb", 0.0147, 0.2356, 0.1409], ["O", 0.3887, 0.2826, 0.7562], ["O", 0.2958, 0.66, 0.3615], ["O", 0.2055, 0.7445, 0.1099], ["O", 0.9465, 0.385, 0.2081], ["Nb", 0.0061, 0.1527, 0.4207], ["O", 0.7615, 0.218, 0.1249], ["O", 0.6419, 0.0943, 0.3088], ["O", 0.3397, 0.0068, 0.4509], ["Nb", 0.6439, 0.3151, 0.0699], ["O", 0.2066, 0.609, 0.7912], ["O", 0.5419, 0.5536, 0.8993], ["B", 0.1043, 0.576, 0.8303], ["O", 0.533, 0.4091, 0.1454], ["O", 0.5758, 0.9839, 0.0917], ["Nb", 0.4414, 0.0615, 0.0894], ["O", 0.7857, 0.145, 0.7311], ["O", 0.9059, 0.1205, 0.5338], ["O", 0.8802, 0.7263, 0.7709], ["O", 0.1065, 0.9394, 0.0182], ["O", 0.6504, 0.7354, 0.501], ["O", 0.2779, 0.6261, 0.5788], ["Nb", 0.3208, 0.5319, 0.4618], ["O", 0.8241, 0.7382, 0.3061], ["O", 0.0384, 0.2995, 0.4432], ["O", 0.5414, 0.9208, 0.3932], ["O", 0.587, 0.802, 0.8522], ["O", 0.9695, 0.0901, 0.0703], ["Nb", 0.9497, 0.9341, 0.1024], ["Nb", 0.2311, 0.0323, 0.5642], ["Nb", 0.6746, 0.2426, 0.7625], ["O", 0.2324, 0.8944, 0.624], ["O", 0.403, 0.0772, 0.2368], ["O", 0.0475, 0.6447, 0.8994], ["Nb", 0.274, 0.8194, 0.9856], ["O", 0.878, 0.5001, 0.9], ["O", 0.9122, 0.8229, 0.9988], ["Nb", 0.7354, 0.651, 0.4002], ["O", 0.9179, 0.4787, 0.6033], ["Nb", 0.8919, 0.46, 0.0566], ["O", 0.5509, 0.1406, 0.7876], ["O", 0.2013, 0.4558, 0.4077], ["Nb", 0.3895, 0.1392, 0.8169], ["O", 0.9484, 0.1526, 0.2763], ["O", 0.4143, 0.9755, 0.7992], ["Nb", 0.1135, 0.0815, 0.9491], ["O", 0.3927, 0.7489, 0.7117], ["O", 0.2327, 0.0952, 0.8518], ["O", 0.5772, 0.8791, 0.6164], ["O", 0.9967, 0.0993, 0.8508], ["O", 0.7366, 0.674, 0.9586], ["O", 0.5898, 0.3034, 0.6403], ["Nb", 0.0653, 0.4125, 0.3222], ["O", 0.9921, 0.8833, 0.486], ["O", 0.0902, 0.7073, 0.3288], ["O", 0.7684, 0.3728, 0.7595], ["Nb", 0.9229, 0.805, 0.6338], ["Nb", 0.4422, 0.2693, 0.6008], ["B", 0.8903, 0.4995, 0.4951], ["O", 0.1469, 0.1933, 0.0528], ["O", 0.9267, 0.6041, 0.0819], ["O", 0.1252, 0.2832, 0.2437], ["O", 0.5502, 0.6553, 0.1188], ["O", 0.9673, 0.5005, 0.4113], ["O", 0.4042, 0.7479, 0.969]]}, "structure_after_r2scan": {"lattice_angstrom": [[11.97, 0.574, 0.13], [0.574, 11.809, 0.02], [0.13, 0.02, 12.059]], "sites_fractional": [["O", 0.7546, 0.4129, 0.0664], ["Nb", 0.9083, 0.4319, 0.7258], ["Nb", 0.4959, 0.557, 0.2272], ["Nb", 0.5866, 0.6695, 0.9686], ["O", 0.9573, 0.2869, 0.702], ["O", 0.7799, 0.8645, 0.6257], ["O", 0.9403, 0.7418, 0.5099], ["Nb", 0.947, 0.1104, 0.694], ["Nb", 0.9465, 0.8159, 0.369], ["O", 0.3571, 0.5952, 0.1777], ["O", 0.6221, 0.2851, 0.9176], ["O", 0.5445, 0.1877, 0.116], ["Nb", 0.6707, 0.0681, 0.1507], ["Nb", 0.1917, 0.6394, 0.233], ["O", 0.4436, 0.4937, 0.3698], ["O", 0.3432, 0.1166, 0.6394], ["O", 0.0941, 0.1011, 0.6207], ["O", 0.5084, 0.1444, 0.4882], ["Nb", 0.2463, 0.7199, 0.7019], ["O", 0.3903, 0.1733, 0.9757], ["Nb", 0.9067, 0.6646, 0.9341], ["B", 0.6737, 0.8454, 0.6103], ["O", 0.3767, 0.3671, 0.5419], ["O", 0.0534, 0.4899, 0.7368], ["O", 0.9698, 0.8914, 0.2106], ["O", 0.5676, 0.6559, 0.3353], ["O", 0.1686, 0.0617, 0.4269], ["O", 0.7691, 0.5918, 0.4354], ["O", 0.954, 0.9484, 0.7062], ["Nb", 0.493, 0.8639, 0.7583], ["O", 0.0048, 0.3003, 0.0123], ["O", 0.1355, 0.5043, 0.224], ["Nb", 0.4953, 0.021, 0.3892], ["O", 0.7888, 0.9703, 0.0841], ["O", 0.2331, 0.7961, 0.8487], ["O", 0.093, 0.749, 0.6661], ["O", 0.324, 0.9585, 0.0571], ["Nb", 0.0397, 0.2246, 0.1652], ["O", 0.3569, 0.2929, 0.751], ["O", 0.2618, 0.6354, 0.3673], ["O", 0.1968, 0.7411, 0.1008], ["O", 0.9557, 0.3722, 0.2045], ["Nb", 0.0153, 0.1189, 0.4366], ["O", 0.7477, 0.2021, 0.1237], ["O", 0.6477, 0.0587, 0.2962], ["O", 0.3713, 0.9782, 0.4631], ["Nb", 0.6359, 0.3121, 0.0675], ["O", 0.2183, 0.5819, 0.7718], ["O", 0.5625, 0.5421, 0.9112], ["B", 0.1103, 0.5591, 0.8012], ["O", 0.5449, 0.4155, 0.1603], ["O", 0.5547, 0.9782, 0.0804], ["Nb", 0.4199, 0.0659, 0.0973], ["O", 0.7814, 0.1509, 0.7396], ["O", 0.8944, 0.1292, 0.5432], ["O", 0.8886, 0.7009, 0.7695], ["O", 0.1102, 0.9422, 0.9865], ["O", 0.6458, 0.7467, 0.5613], ["O", 0.3127, 0.6204, 0.5782], ["Nb", 0.3213, 0.5112, 0.469], ["O", 0.7942, 0.7982, 0.3339], ["O", 0.0284, 0.2818, 0.442], ["O", 0.5792, 0.8815, 0.3946], ["O", 0.5924, 0.7947, 0.8534], ["O", 0.9731, 0.0954, 0.0731], ["Nb", 0.947, 0.9382, 0.0739], ["Nb", 0.2436, 0.0268, 0.5671], ["Nb", 0.6673, 0.2626, 0.7601], ["O", 0.2416, 0.889, 0.6286], ["O", 0.414, 0.0677, 0.2545], ["O", 0.0619, 0.6121, 0.8915], ["Nb", 0.2747, 0.8184, 0.9936], ["O", 0.8934, 0.4792, 0.8905], ["O", 0.9353, 0.8098, 0.9775], ["Nb", 0.6726, 0.7278, 0.4067], ["O", 0.8672, 0.5025, 0.5882], ["Nb", 0.9067, 0.4301, 0.0466], ["O", 0.5295, 0.1616, 0.7512], ["O", 0.1878, 0.4411, 0.4349], ["Nb", 0.371, 0.1558, 0.8227], ["O", 0.9762, 0.1392, 0.2864], ["O", 0.4129, 0.9844, 0.8279], ["Nb", 0.1049, 0.0965, 0.9488], ["O", 0.4069, 0.7538, 0.7124], ["O", 0.2175, 0.1183, 0.8434], ["O", 0.5845, 0.921, 0.6454], ["O", 0.9856, 0.1181, 0.8499], ["O", 0.7501, 0.6693, 0.9589], ["O", 0.5918, 0.3143, 0.6263], ["Nb", 0.0695, 0.4006, 0.3488], ["O", 0.9778, 0.9514, 0.4252], ["O", 0.0629, 0.7196, 0.3044], ["O", 0.7541, 0.3839, 0.7582], ["Nb", 0.9325, 0.7985, 0.6603], ["Nb", 0.4573, 0.2451, 0.6102], ["B", 0.8622, 0.5336, 0.4781], ["O", 0.1693, 0.1615, 0.0748], ["O", 0.9368, 0.5799, 0.0738], ["O", 0.1464, 0.2747, 0.2582], ["O", 0.5768, 0.6456, 0.1244], ["O", 0.9521, 0.5042, 0.408], ["O", 0.4158, 0.7474, 0.9834]]}, "run_times": ["r²SCAN and HSE06 on the channel's crystal in our DFT code (8 atoms): 8 s on 16 vCPUs (Intel Xeon).", "melt and quench of the insulator on the channel with PET-MAD, 10 runs (275 atoms): 744 to 1,250 s each on 16 vCPUs (AMD EPYC, Intel Xeon).", "r²SCAN relaxation of the stack in our DFT code, 10 runs (371 atoms): 296 to 880 s each on 16 vCPUs (Intel Xeon).", "melt, quench and vibrations of the glass with PET-MAD, on its energy's gradient, 6 runs (102 atoms): 3,008 to 3,719 s each on 4 vCPUs (AMD EPYC).", "r²SCAN relaxation of the glass in our DFT code, 6 runs (102 atoms): 247 to 1,362 s each on 16 vCPUs (AMD EPYC, Intel Xeon).", "levels of the glass in our DFT code, once with HSE06 and twice with dielectric-dependent PBE0, 6 runs (102 atoms): 253 to 508 s each on 16 vCPUs (AMD EPYC)."]}